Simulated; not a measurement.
{"series": "Exchange of hydroxide, oxide or water for C₇H₆O₃, to give M(VI) with 1 × salicylate, at a net charge of 0", "what_changes": "the element M", "about": "These values are gathered from the members' own records, and the series may have further members that aren't given here. A pair of members is compared in the methods that have both. The methods disagree on it if two put it in opposite orders, each by more than any stated margin, and it's otherwise too close to tell if one is within that margin. Signs are counted likewise. A percentage is null where the mean size is within the margin. Agreement between methods doesn't show that they're right.", "quantities": [{"quantity": "log₁₀ K of exchange, with 12 outer waters", "methods_and_checks": ["Single points in def2-TZVPD and SMD water, with any CCSD(T) in a local approximation (DLPNO) and near its basis limit, on B3LYP-D4's structures and vibrations of the lowest forms that a learned potential proposed, at 25 °C. Any CCSD(T) has ωB97M-V's outer waters. All methods share their arrangements, which scatter by about 6 kJ/mol a solute, so small differences between members may be chance. We found too few measured constants of this sort to check it. As a rough guide, this is the check of our binding constants. Against 553 binding constants that were measured, or follow from measured constants, ωB97M-V's values with 12 outer waters were 2.5 powers of ten off on average (50% of their mean size), with a mean error of +1.8.", "The local approximation can err more for a metal's oxo ions than for other species. On seven such reactions it was within 0.04 eV of canonical CCSD(T) for four, and off by 1.0, 2.2 and 2.3 powers of ten for the rest, the last being for HMnO₄'s pKa with no outer waters, which it puts at −2.0 against the canonical −4.3 (about 50% off)."], "members": [{"member": "Mo", "note": "[MoO₂(OH)₂(H₂O)] + C₇H₆O₃ ⇌ [MoO₂(C₇H₅O₃)(OH)(H₂O)] + H₂O.", "ωB97M-V": 6.2, "PBE0-D3(BJ)": 4.4, "r²SCAN-D4": 6.0}, {"member": "W", "note": "[WO₂(OH)₂(H₂O)₂] + C₇H₆O₃ ⇌ [WO(C₇H₄O₃)(OH)₂(H₂O)] + 2 H₂O.", "ωB97M-V": 2.3, "PBE0-D3(BJ)": 3.2, "r²SCAN-D4": 2.3}]}, {"quantity": "log₁₀ K of exchange, with no outer waters", "methods_and_checks": ["Single points in def2-TZVPD and SMD water, with any CCSD(T) in a local approximation (DLPNO) and near its basis limit, on B3LYP-D4's structures and vibrations of the lowest forms that a learned potential proposed, at 25 °C. Each species' form was chosen by ωB97M-V, allowing for outer waters, and so needn't be its lowest without them, or in another method. We found too few measured constants of this sort to check it. As a rough guide, this is the check of our binding constants. Against 553 binding constants that were measured, or follow from measured constants, ωB97M-V's values with no outer waters were 9.3 powers of ten off on average (185% of their mean size), with a mean error of +9.3.", "The local approximation can err more for a metal's oxo ions than for other species. On seven such reactions it was within 0.04 eV of canonical CCSD(T) for four, and off by 1.0, 2.2 and 2.3 powers of ten for the rest, the last being for HMnO₄'s pKa with no outer waters, which it puts at −2.0 against the canonical −4.3 (about 50% off)."]}, {"quantity": "the product's shortest bond from the centre to that ligand, in Å", "methods_and_checks": ["B3LYP-D4 in C-PCM water, with no outer waters. Each species' form was chosen by ωB97M-V, allowing for outer waters, and so needn't be its lowest without them, or in another method."], "members": [{"member": "Mo", "note": "In [MoO₂(C₇H₅O₃)(OH)(H₂O)].", "B3LYP-D4": 1.955}, {"member": "W", "note": "In [WO(C₇H₄O₃)(OH)₂(H₂O)].", "B3LYP-D4": 1.935}]}]}